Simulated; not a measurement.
{"formula": "Ga7AlP8", "space_group": "F-43m", "property": "point defect", "of": {"defect": "O on P's site", "site": ["P", "16e", 0.375, 0.375, 0.375]}, "method": {"name": "HSE06 supercell at one k-point, with the atoms held where r²SCAN left them after a search in PBEsol, and corrected for its size", "program": "VASP 6.6.1, with our DFT code for the band gap and the permittivities, and pydefect 0.10.1 for the correction", "known_error": "Twenty donors' levels were 0.13 eV from measured ones on average, but the eight deeper than 0.1 eV were 0.3 off and the worst 1.2."}, "notes": ["Only the nearest neighbours are listed, so longer bonds may be left out.", "The remaining notes are on the crystal's structure and ground state.", "The gap in r²SCAN is typically 20 to 30% too narrow, by our tests."], "structure": {"cell": {"a": 10.912}, "sites": [["Ga", "4a", 0, 0, 0], ["Ga", "24g", 0.0001, 0.25, 0.25], ["Al", "4b", 0.5, 0.5, 0.5], ["P", "16e", 0.375, 0.375, 0.375], ["P", "16e", 0.875, 0.875, 0.875]], "relaxed_in": "r²SCAN", "starting_structure": "an ordered model of a disordered alloy, made by putting other elements into a structure from the Materials Project or the Crystallography Open Database and relaxing it with the learned potential PET-OMat"}, "values": {"host_band_gap_eV": 2.27, "stable_charges": [1, 0, -1], "transition_levels": [{"charges": "+1/0", "above_valence_band_eV": 1.25, "below_conduction_band_eV": 1.02}, {"charges": "0/-1", "above_valence_band_eV": 1.53, "below_conduction_band_eV": 0.74}]}, "ground_state": {"method": "r²SCAN", "program": "our DFT code", "energy_above_hull_meV_per_atom": 2, "magnetic_order": "none"}, "notes_on_the_results": {"notes": ["Charges from +1 to −1 were calculated, in a supercell of 64 atoms whose images lie 10.9 Å apart. There, at one mean-value k-point, away from Γ, VASP relaxed nine defect structures with PBEsol, and then, with r²SCAN, the best at each charge that the defect held. A relaxation stops, often at its first step in the second functional, once it is predicted to gain under 4 meV more in the first or 8 meV in the second, and that gain is counted. One that runs out of steps may have up to 50 meV left. The size correction (after Kumagai and Oba) uses a static permittivity of 11.2. Of two sites it is on the one that is lowest at a charge of +1, by 0.32 eV in PBEsol. Its other charges were started only there, and on another site its levels may differ.", "VASP then ran HSE06 on three of the defect's structures and on the perfect cell, with the atoms held. Those are the states that were stable in r²SCAN or might become so, and the hybrid hasn't tested any other charge. The valence-band top is the perfect cell's highest level, moved by r²SCAN's step from its k-point to the true top, and the gap of 2.3 eV is HSE06's by our DFT code.", "As the Fermi level rises through the gap, the defect's charge goes from +1 to 0, then −1. (+1/0) lies 1.25 eV above the valence-band top and 1.02 eV below the conduction-band bottom. (0/−1) lies 1.53 eV above the valence-band top and 0.74 eV below the conduction-band bottom.", "Counting from the valence-band top, the study from r²SCAN's energies, in the same gap, has (+1/0) at 1.17 eV; (0/−1) at 1.50 eV.", "At a charge of +1, it has 1 Al at 1.91 Å and 3 Ga at 2.26 to 2.32 Å, where P had 3 Ga at 2.36 Å and 1 Al at 2.36 Å. At a charge of 0, with one unpaired electron and 48% of the atoms' spin on one Ga, it has 1 Al at 1.84 Å and 2 Ga at 2.05 to 2.10 Å, where P had 3 Ga at 2.36 Å and 1 Al at 2.36 Å, and lies 0.6 Å off the site. At a charge of −1, it has 1 Al at 1.79 Å and 2 Ga at 1.95 to 2.18 Å, where P had 3 Ga at 2.36 Å and 1 Al at 2.36 Å, and lies 0.8 Å off the site, and one Ga atom has moved 0.7 Å towards the defect's site."]}, "run_times": {"this_property": ["Our DFT code, r²SCAN single point (16 atoms, 3×3×3 k-mesh): 6 s on 4 vCPUs (AMD EPYC).", "Our DFT code, HSE06 single point with band energies (16 atoms, 3×3×3 k-mesh, bands at 2 k-points): 29 s on 16 vCPUs (AMD EPYC).", "Our DFT code, r²SCAN single point with band energies (16 atoms, 4×4×4 k-mesh, bands at 4 k-points): 12 s on 4 vCPUs (AMD EPYC).", "Our DFT code, r²SCAN DFPT Γ-point phonons, permittivity and Born charges with their ground state (16 atoms, 4×4×4 k-mesh, 4×4×4 k-mesh for the density and further k-points of its own for the field's response): 49 s on 16 vCPUs (AMD EPYC).", "pydefect, finite-size charge corrections, 10 runs: 2 to 3 s each on 4 vCPUs, summing to 21 s.", "Its runs, timed or not, include those on the perfect crystal, and the semilocal search for the defect's structures."]}}